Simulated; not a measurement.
{"formula": "K2ZnGeF6", "space_group": "R-3", "property": "refractive index and optical absorption", "method": {"name": "r²SCAN by independent particles, moved to HSE06's gap, without excitons, local fields, phonons or spin–orbit coupling", "program": "dft", "known_error": "In our tests on 54 crystals with direct gaps over 1.2 eV, it missed the refractive index measured below the gap by 3% on average, while Abbe numbers were about a quarter too high, and absorption near the edge was often only half the measured."}, "notes": ["The onsets rest on HSE06's gap, which is too narrow in such halides, and leave out excitons, which lower a real edge and so take back part of that error. In our tests on five, that gap lay from 1.5 eV under the measured edge of absorption to 0.3 above it.", "Coordinates of k are in the reciprocal axes of the conventional cell.", "The remaining notes are on the crystal's structure and ground state.", "The gap of a halide in r²SCAN is typically 25 to 35% too narrow, by our tests."], "values": {"refractive_index_at_long_wavelengths": 1.61, "electronic_permittivity": 2.6, "refractive_index_at_589_nm": 1.64, "birefringence_at_long_wavelengths": 0.004, "birefringence_at_589_nm": 0.003, "abbe_number": 33, "onset_of_direct_absorption_at_1_per_μm_eV": 5.52, "onset_above_band_gap_eV": 0.67, "onset_of_direct_absorption_at_10_per_μm_eV": 5.53, "direct_absorption_at_589_nm_per_μm": 0, "efficiency_of_an_ideal_solar_cell_0.5_μm_thick_by_direct_absorption_percent": 0.0}, "structure": {"cell": {"a": 5.976, "c": 14.422}, "sites": [["K", "6c", 0, 0, 0.249], ["Zn", "3a", 0, 0, 0], ["Ge", "3b", 0, 0, 0.5], ["F", "18f", 0.0158, 0.465, 0.7471]], "relaxed_in": "r²SCAN", "starting_structure": "a calculated one from the Alexandria database"}, "ground_state": {"method": "r²SCAN", "program": "dft", "energy_above_hull_meV_per_atom": 151, "magnetic_order": "none"}, "notes_on_the_results": {"notes": ["Every transition is moved up by 0.95 eV, which makes the least direct gap 5.52 eV, as in HSE06. The band gap in HSE06 is 4.85 eV, and without phonons nothing is absorbed between the two.", "The transition across r²SCAN's least direct gap, at a point near k = (0.14, −0.05, 1.48), is allowed: its Kane energy 2|p|²/m is 2.41 eV, as a mean over polarisations (0.00 across c and 7.2 along c).", "The polarisations' onsets lie close together: their spread, from where one reaches 1 per μm to where all do, is 0.04 eV.", "Up to 13 eV, the mean ε₂, smoothed by 0.1 eV, has peaks of 4.0 at 5.8 eV, 2.5 at 6.6 eV, 2.9 at 8.9 eV and 1.6 at 11.7 eV."]}, "run_times": {"this_property": ["HSE06 single point with band energies (10 atoms, 50 k-points, bands at 4 k-points): 14 s on 16 vCPUs (Intel Xeon).", "r²SCAN single point with independent-particle optics (10 atoms, 5×5×5 k-mesh, 75 bands, k·p interpolation between the k-points): 34 s on 4 vCPUs (Intel Xeon).", "r²SCAN single point with independent-particle optics (10 atoms, 5×5×5 k-mesh, 1 k-point for the optics, 21 empty bands): 12 s on 4 vCPUs (Intel Xeon).", "Together these used 6.8 vCPU-minutes."]}}